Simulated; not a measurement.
{"formula": "Ag3SbF8", "space_group": "C222", "property": "Bader charges", "method": {"name": "r²SCAN+rVV10, with Bader's analysis of the density", "program": "our DFT code", "known_error": "In our tests on over 100 crystals, our DFT code's and VASP's mean charges of an element differed by 0.01 e in the median, and by about 0.3 e at most, in perchlorates, where our DFT code's match a calculation with all the electrons."}, "notes": ["Sites are numbered by element in the order of the structure's list, and are given only where an element's atoms differ by 0.05 e or more.", "A Bader charge is not an oxidation state: in a salt it's usually smaller, and in an alloy it also counts how the atoms share the space.", "Our own script averages the atoms' charges, and gives any maximum of the density on a bond between two like atoms of a non-metal or metalloid to those atoms.", "The values leave out spin–orbit coupling.", "The remaining notes are on the crystal's structure and ground state.", "r²SCAN+rVV10 puts Cu's and Ag's filled d levels too high, so such a compound's gap is typically 1 to 2 eV too narrow, and can close."], "caution": "The crystal's structure or ground state is in some doubt; see the notes after the results.", "values": {"mean_charges_e": {"Ag": 0.75, "Sb": 3.39, "F": -0.7}, "charges_of_unlike_sites_e": {"Ag1": 0.69, "Ag2": 0.77}, "mean_basin_volumes_Å3": {"Ag": 22.2, "Sb": 8.1, "F": 15.1}}, "structure": {"cell": {"a": 5.706, "b": 7.759, "c": 8.963}, "sites": [["Ag", "2a", 0, 0, 0], ["Ag", "4k", 0.25, 0.25, 0.8007], ["Sb", "2d", 0, 0, 0.5], ["F", "4g", 0, 0.2712, 0], ["F", "4h", 0, 0.2425, 0.5], ["F", "8l", 0.2308, -0.0045, 0.6535]], "relaxed_in": "r²SCAN+rVV10", "starting_structure": "a calculated one from the Alexandria database"}, "ground_state": {"method": "r²SCAN+rVV10", "program": "our DFT code", "energy_above_hull_meV_per_atom": 129, "magnetic_order": "none"}, "notes_on_the_results": {"notes": ["The remaining notes are on the crystal's structure and ground state.", "The crystal's relaxation moved far from the starting structure.", "The crystal's strongest bonds, judged by their lengths, formed layers before its relaxation, and now form a three-dimensional network."]}, "run_times": {"this_property": ["Our DFT code, r²SCAN+rVV10 single point with Bader charges (12 atoms, 240 k-points): 35 s on 4 vCPUs (AMD EPYC)."]}}